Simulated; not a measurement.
{"formula": "Ba3Sn2P4", "space_group": "C2/c", "property": "spin–orbit splittings at the band edges", "method": {"name": "r²SCAN with spin–orbit coupling", "program": "dft", "known_error": "In our tests on 11 semiconductors with no atom heavier than tellurium, r²SCAN's split-off energies were typically 5% under the measured ones (in Carrier and Wei, arXiv:cond-mat/0403409), while its gaps are usually too narrow, and its spin splittings have had only one test against measurement (Sakano et al., arXiv:1205.3005)."}, "notes": ["The bands, and so the gap, were made self-consistent with spin–orbit coupling, with no atom moved.", "The crystal has an inversion, which with time reversal keeps every level twofold, so no band's spins are split.", "Coordinates of k are in the reciprocal axes of the conventional cell."], "caution": "The crystal's structure or ground state is in some doubt; see the notes after the results.", "values": {"r²SCAN_gap_without_the_coupling_eV": 0.16, "r²SCAN_gap_with_the_coupling_eV": 0.16, "valence_top_at": "zone-boundary point k = (1, 0, 0)", "conduction_bottom_at": "near k = (0.83, 0, −0.13)", "valence_spin_splitting_meV": 0, "valence_spin_splitting_coefficient_α_eV_Å": 0, "conduction_spin_splitting_meV": 0, "conduction_spin_splitting_coefficient_α_eV_Å": 0}, "structure": {"cell": {"a": 15.941, "b": 8.82, "c": 8.134, "beta": 91.07}, "sites": [["Ba", "4e", 0, 0.0179, 0.25], ["Ba", "8f", 0.1284, 0.4047, 0.8824], ["Sn", "8f", 0.1827, 0.1434, 0.5131], ["P", "8f", 0.0473, 0.2745, 0.5129], ["P", "8f", 0.2186, 0.0754, 0.8223]], "relaxed_in": "r²SCAN+rVV10", "starting_structure": "a calculated one from the Alexandria database"}, "ground_state": {"method": "r²SCAN+rVV10", "program": "dft", "energy_above_hull_meV_per_atom": 98, "magnetic_order": "none"}, "notes_on_the_results": {"notes": ["Without the coupling, neither edge is a threefold level that lies clear of the other bands, so no split-off energy is given.", "The remaining notes are on the crystal's structure and ground state.", "The crystal lies 98 meV per atom above another structure of this formula, a measured one (COD 2101314) in space group P2_1/c.", "In r²SCAN+rVV10, a gap as narrow as this crystal's is often half the real one, or less."]}, "run_times": {"this_property": ["r²SCAN single point (18 atoms, 18 k-points): 15 s on 4 vCPUs (Intel Xeon).", "r²SCAN single point (18 atoms, 80 k-points): 11 s on 16 vCPUs (Intel Xeon).", "r²SCAN single point with band energies, 3 runs (18 atoms, 48 k-points): from 9 s (bands at 17 k-points) to 31 s (bands at 75 k-points) on 16 vCPUs (Intel Xeon), summing to 49 s.", "r²SCAN+SOC single point with band energies (18 atoms, 30 k-points, with a search for the band edges over many further k-points): 38 s on 16 vCPUs (Intel Xeon).", "Together these used 27 vCPU-minutes."]}}